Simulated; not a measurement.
{"formula": "SrBiCuS3", "space_group": "Cmcm", "property": "effective masses", "method": {"name": "r²SCAN without spin–orbit coupling or phonons, as the bare bands' conductivity masses, averaged over each edge's carriers at 300 K", "program": "The DFT code and BoltzTraP2 26.3.1", "known_error": "Without spin–orbit coupling, masses in compounds of Tl, Pb, Bi, Po or At can be far off, and in our tests on two lead chalcogenides were about four times the measured ones or more."}, "notes": ["A carrier's mass is the harmonic mean over directions.", "The distance to the next band is the least at one k-point, among the states within 0.1 eV of the edge.", "Spin–orbit coupling on its heavy atoms can change the masses markedly.", "Coordinates of k are in the reciprocal axes of the conventional cell.", "The remaining notes are on the crystal's structure and ground state.", "r²SCAN puts Cu's and Ag's filled d levels too high, so such a compound's gap is typically 0.6 to 1.1 eV too narrow, and can close.", "With spin–orbit coupling a gap in r²SCAN is usually too narrow, so it needn't be nearer the real one than the gap without."], "caution": "Some of these results are doubtful; see the notes after them.", "structure": {"cell": {"a": 3.994, "b": 13.014, "c": 10.488}, "sites": [["Sr", "4c", 0, 0.2515, 0.25], ["Bi", "4a", 0, 0, 0], ["Cu", "4c", 0, 0.531, 0.25], ["S", "4c", 0, 0.9242, 0.25], ["S", "8f", 0, 0.3587, 0.5719]], "relaxed_in": "r²SCAN", "starting_structure": "a calculated one, made by putting other elements into a structure from the Materials Project or the Crystallography Open Database and relaxing it with the learned potential PET-OMat"}, "values": {"electron_mass_mₑ": 0.43, "electron_masses_by_direction_mₑ": {"along c": 0.15, "along a": 4.0, "along b": 6.9}, "electron_density_of_states_mass_mₑ": 2.6, "effective_density_of_conduction_states_at_300_K_per_cm3": 1.1e+20, "conduction_bottom_at": "zone-boundary point k = (0.5, 0.5, 0)", "distance_to_the_next_conduction_band_eV": 0.17, "hole_mass_mₑ": 2.9, "hole_masses_by_direction_mₑ": {"along a": 2.4, "along c": 2.9, "along b": 3.7}, "hole_density_of_states_mass_mₑ": 7.6, "effective_density_of_valence_states_at_300_K_per_cm3": 5.3e+20, "valence_top_at": "near k = (0.11, 0, 0.33)", "distance_to_the_next_valence_band_eV": 0.0}, "ground_state": {"method": "r²SCAN", "program": "dft", "energy_above_hull_meV_per_atom": 17, "magnetic_order": "none"}, "notes_on_the_results": {"notes": ["HSE06 puts the valence top near k = (0.33, 0, 0), so the holes' masses may differ from these.", "The remaining notes are on the crystal's structure and ground state.", "The crystal lies 17 meV per atom above another structure of this formula, one built by analogy with a form of SrLaCuS₃, in space group Pnma."]}, "run_times": {"this_property": ["r²SCAN single point with band energies, 2 runs (12 atoms, 48 k-points): 17 s (bands at 1 k-point) and 24 s (bands at 50 k-points) on 4 vCPUs (Intel Xeon).", "r²SCAN single point with band energies, 5 runs (12 atoms, 48 k-points): from 14 s (bands at 256 k-points) to 43 s (bands at 320 k-points) on 16 vCPUs (Intel Xeon), summing to 1.9 min.", "BoltzTraP2, band interpolation and Boltzmann transport (12 atoms, 8 bands, 790 irreducible k-points): 28 s on 4 vCPUs (AMD EPYC).", "Together these used 35 vCPU-minutes."]}}